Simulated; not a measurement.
{"formula": "Mg2TeS4", "space_group": "Fdd2", "property": "relaxed structure and formation energy", "method": {"name": "r²SCAN", "program": "dft", "known_error": "On compounds other than oxides and halides in our tests, it missed measured formation enthalpies by 0.06 eV per atom and volumes by 1.6% on average. Its competing phases and elements may have used any of our builds. Put on one zero, their energies agreed within 0.13 meV per atom in nine of ten, but about one magnetic run in fifty ended in another state."}, "notes": ["A learned potential took the relaxation's first steps, and DFT finished it. No distortion of lower symmetry was looked for, except any that an order of spins or orbitals brings, so the crystal may be unstable against one.", "The values with spin–orbit coupling rest on a further run, with no atom moved. All the others leave it out.", "The hull is built from a list of measured and predicted phases of these elements, in the same method. Most of those were relaxed by a learned potential and then loosely by DFT, which in a few left the potential's cell as it was.", "A label such as S1 counts that element's sites, in the structure's order.", "The formation energy is relative to hcp Mg, trigonal Te and orthorhombic S₈.", "Our list of phases has no other structure of this formula, so none was compared.", "The gap in r²SCAN is typically 20 to 30% too narrow, by our tests.", "With spin–orbit coupling a gap in r²SCAN is usually too narrow, so it needn't be nearer the real one than the gap without."], "structure": {"cell": {"a": 12.278, "b": 13.174, "c": 7.473}, "sites": [["Mg", "16b", 0.026, 0.245, 0], ["Te", "8a", 0, 0, 0.2184], ["S", "16b", 0.1126, 0.3324, 0.2686], ["S", "16b", 0.122, 0.3379, 0.7459]], "relaxed_in": "r²SCAN", "before_relaxation": {"source": "a calculated one from the Alexandria database", "space_group": "Fdd2", "cell": {"a": 12.336, "b": 13.259, "c": 7.5}, "sites": [["Mg", "16b", 0.0261, 0.244, 0], ["Te", "8a", 0, 0, 0.2192], ["S", "16b", 0.1116, 0.3322, 0.2684], ["S", "16b", 0.1218, 0.3377, 0.7453]]}}, "values": {"formation_energy_eV_per_atom": -0.866, "energy_above_hull_meV_per_atom": 92, "cohesive_energy_eV_per_atom": 3.37, "band_gap_eV": 1.4, "gap_is_direct": false, "least_direct_gap_eV": 1.63, "density_g_per_cm3": 3.35, "volume_Å3_per_atom": 21.59, "magnetic_order": "none", "formation_energy_with_spin_orbit_eV_per_atom": -0.86, "band_gap_with_spin_orbit_eV": 1.21, "least_direct_gap_with_spin_orbit_eV": 1.41, "dimensions_of_bonding": 3, "is_polar": true, "nearest_neighbours_Å": {"Te–S": 2.5, "Mg–S": 2.55}, "neighbours": {"Mg": "6 S at 2.55 to 2.90 Å [MgS₆ octahedron, uneven bonds, angles 82 to 101°]", "Te": "6 S (2 at 2.50, 2 at 2.62 and 2 at 2.85 Å) [TeS₆ octahedron, uneven bonds, angles 83 to 107°]", "S1": "1 Te at 2.50 Å and 3 Mg (2 at 2.55 and 1 at 2.63 Å)", "S2": "3 Mg (1 at 2.55, 1 at 2.81 and 1 at 2.90 Å) and 2 Te at 2.62 and 2.85 Å"}, "shortest_distances_of_other_pairs_Å": {"Mg–Mg": 3.79}, "lowest_mixture_of_other_formulas": [{"formula": "MgS", "space_group": "Fm-3m", "share_of_atoms": 0.571, "formation_energy_eV_per_atom": -1.677, "structure_is_from": "the Materials Project"}, {"formula": "S", "share_of_atoms": 0.286}, {"formula": "Te", "share_of_atoms": 0.143}], "energy_above_that_mixture_meV_per_atom": 92}, "notes_on_the_results": {"notes": ["Through its 6 S, Mg shares a face with 1 Te, edges with 2 Mg and 2 Te, and corners with 8 Mg (Mg–S–Mg 124 to 136°) and 2 Te. Through its 6 S, Te shares faces with 2 Mg, edges with 4 Mg, and corners with 4 Mg and 4 Te (Te–S–Te 126°).", "No moments survive from a start with parallel spins.", "The band gap is indirect, from a point near k = (0, 0, 0.54) to a point near k = (0.67, 0, 0). The least direct gap lies at a point near k = (0, 0.67, 0). Here k is in the reciprocal axes of the conventional cell."]}, "run_times": {"relaxation_and_ground_state": ["The learned potential PET-MAD, first guess at the structure, which DFT may not use (14 atoms): 13 s on 4 vCPUs (AMD EPYC).", "r²SCAN single point, 3 runs (14 atoms): from 9 s (3×3×3 k-mesh) to 19 s (32 k-points, spin-polarised) on 4 vCPUs (AMD EPYC), summing to 45 s.", "r²SCAN relaxation (14 atoms, 32 k-points, 7 steps): 21 s on 4 vCPUs (AMD EPYC).", "r²SCAN single point with band energies, 3 runs (14 atoms, 32 k-points): from 18 s (bands at 27 k-points) to 28 s (bands at 48 k-points) on 4 vCPUs (AMD EPYC), summing to 72 s.", "r²SCAN+SOC single point with band energies, 2 runs (14 atoms, 3×3×3 k-mesh): 8 s (bands at 14 k-points) and 11 s (with a search for the band edges over many further k-points) on 16 vCPUs (AMD EPYC).", "Together these used 15 vCPU-minutes."]}}